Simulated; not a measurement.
{"formula": "K2ScPuO4", "space_group": "P2/m", "property": "band gap", "method": {"name": "HSE06, without phonons or spin–orbit coupling", "program": "dft", "known_error": "We have no test on such magnets, and in our tests on four magnetic dioxides of actinides HSE06 missed the measured gap by 0.3 eV on average."}, "notes": ["Whether the gap is direct is judged in the zone of the magnetic cell, which is 4 times as large as the crystal's primitive cell and folds its bands.", "Spin–orbit coupling, which is left out, splits a partly filled f shell, and may change this gap markedly.", "The remaining notes are on the crystal's structure and ground state.", "A partly filled 5f shell has several states in r²SCAN, and a calculation can end in one that is up to 0.1 eV per atom above the lowest, with another gap and another ranking of the magnetic orders.", "r²SCAN puts the filled 5f levels of plutonium too high and the empty ones too low, so the real gap may be much wider than r²SCAN's, as it was by 1.5 to 2 eV in our tests of three dioxides.", "r²SCAN can choose the wrong magnetic order, or give one to a crystal that really has none."], "caution": "The crystal's structure or ground state is in some doubt; see the notes after the results.", "structure": {"cell": {"a": 5.944, "b": 3.381, "c": 6.454, "beta": 107.37}, "sites": [["K", "1a", 0, 0, 0], ["K", "1e", 0.5, 0.5, 0], ["Sc", "1f", 0, 0.5, 0.5], ["Pu", "1g", 0.5, 0, 0.5], ["O", "2m", 0.2102, 0, 0.6803], ["O", "2n", 0.2453, 0.5, 0.3125]], "relaxed_in": "r²SCAN", "starting_structure": "a calculated one from the Alexandria database"}, "values": {"band_gap_eV": 2.37, "gap_type": "direct", "least_direct_gap_eV": 2.37, "band_gap_with_spin_orbit_eV": null}, "ground_state": {"method": "r²SCAN", "program": "dft", "energy_above_hull_meV_per_atom": 40, "band_gap_eV": 0.76, "band_gap_with_spin_orbit_eV": 0.59, "magnetic_order": "antiferromagnetic"}, "notes_on_the_results": {"notes": ["HSE06 with spin–orbit coupling isn't set up here for magnets. The change that the coupling makes in r²SCAN would leave a gap of 2.19 eV, but what it does to this partly filled shell there needn't hold in HSE06.", "The remaining notes are on the crystal's structure and ground state.", "The ground state's moments on plutonium are the spins alone, without the orbital moments that spin–orbit coupling brings. The real moments on plutonium, and their order, may be quite different, or they may vanish.", "The ground state's band edges weren't searched for again with spin–orbit coupling, so its gap with that may be too wide."]}, "run_times": {"this_property": ["HSE06 single point with band energies, with its SCF unconverged, 2 runs (32 atoms, 24 k-points, bands at 4 k-points, spin-polarised): 1.8 to 3.1 min each on 32 vCPUs (AMD EPYC).", "PBEsol+U single point, 4 runs (32 atoms, 9 k-points, spin-polarised): 25 to 82 s each on 4 vCPUs (Intel Xeon), summing to 3.6 min.", "PBEsol+U search for the lowest filling of the orbitals (32 atoms, 9 k-points, spin-polarised, light settings): 5.6 min on 4 vCPUs (Intel Xeon).", "HSE06 single point with band energies (32 atoms, 24 k-points, bands at 4 k-points, spin-polarised): 10 min on 32 vCPUs (Intel Xeon).", "Together these used 8.6 vCPU-hours."]}}